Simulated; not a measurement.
{"formula": "TeS2O8", "space_group": "C2/m", "property": "dielectric response", "method": {"name": "r²SCAN perturbation theory for the field, and r²SCAN+rVV10 finite displacements for the vibrations, at 0 K", "program": "dft", "known_error": "In our tests against measurements, in r²SCAN, electronic permittivities of main-group and closed-shell compounds were typically 4% too high (65 crystals)."}, "notes": ["The indices and the reflectance, at normal incidence, hold well below the gap and above the vibrations, and the polarisability is by Clausius and Mossotti's relation. A single permittivity is a mean over directions, and the single index and the reflectance follow from the mean electronic permittivity. The principal indices are listed lowest first, and the birefringence is their spread.", "Tensors have x along a and y in the plane of a and b, and a Born tensor is that of the atom at its site's listed position, with a row for each direction of the field. An element's sites are numbered in the structure's order.", "The listed frequencies are harmonic, at Γ and transverse, with each degenerate set given once, and a negative one is imaginary. Stability away from Γ wasn't calculated.", "The values leave out spin–orbit coupling.", "The remaining notes are on the crystal's structure and ground state.", "The gap in r²SCAN+rVV10 is typically 20 to 30% too narrow, by our tests."], "structure": {"cell": {"a": 9.919, "b": 6.118, "c": 4.952, "beta": 103.39}, "sites": [["Te", "2a", 0, 0, 0], ["S", "4i", 0.2023, 0, 0.6743], ["O", "4i", 0.1683, 0, 0.3615], ["O", "4i", 0.349, 0, 0.7748], ["O", "8j", 0.1292, 0.1923, 0.7712]], "relaxed_in": "r²SCAN+rVV10", "starting_structure": "a calculated one from the Alexandria database"}, "values": {"static_permittivity": null, "electronic_permittivity": 3.5, "ionic_permittivity": null, "refractive_index": 1.87, "principal_refractive_indices": [1.559, 1.893, 2.12], "birefringence": 0.562, "reflectance_below_the_gap": 0.092, "electronic_polarisability_Å3_per_formula_unit": 15.9, "static_permittivity_tensor": null, "electronic_permittivity_tensor": [[3.81, 0, -0.39], [0, 2.43, 0], [-0.39, 0, 4.27]], "born_charges_e": [{"site": "Te", "mean": 5.47, "tensor": [[5.99, 0, -1.09], [0, 2.56, 0], [-0.32, 0, 7.88]]}, {"site": "S", "mean": 3.74, "tensor": [[3.91, 0, -0.44], [0, 1.67, 0], [-1.64, 0, 5.62]]}, {"site": "O1", "mean": -2.19, "tensor": [[-1.0, 0, -0.48], [0, -0.52, 0], [-0.72, 0, -5.05]]}, {"site": "O2", "mean": -1.31, "tensor": [[-1.86, 0, -0.43], [0, -0.74, 0], [-0.19, 0, -1.32]]}, {"site": "O3", "mean": -1.49, "tensor": [[-2.02, 0.2, 0.95], [-0.25, -0.84, 0.14], [1.35, -0.34, -1.6]]}], "infrared_active_frequencies_cm-1": [-134, -82, 111, 180, 197, 254, 378, 453, 534, 553, 617, 890, 894, 925, 1312], "permittivity_that_each_adds": null, "other_optical_frequencies_cm-1": [104, 142, 142, 196, 245, 290, 365, 487, 561, 582, 652, 936, 958, 977, 1304], "highest_polar_longitudinal_frequency_cm-1": 1363}, "ground_state": {"method": "r²SCAN+rVV10", "program": "dft", "energy_above_hull_meV_per_atom": 100, "magnetic_order": "none"}, "notes_on_the_results": {"notes": ["The static permittivity is too unsure to count as a result. A vibration at Γ is imaginary, at 134i cm⁻¹, so in r²SCAN+rVV10 the crystal would distort, unless zero-point motion or heat holds it. The ions' response holds only at a minimum. Moving the atoms along the vibration at 134i cm⁻¹ would lower the space group to C2. From the electrons and the real vibrations alone, the static permittivity would be 3.08 along b, and from 6.61 to 8.82 in the plane of a and c, with a mean of 6.17.", "The lowest optical vibration's kinetic energy is 76% O and 22% Te, and the highest one's 58% O and 42% S.", "By site, the lowest vibration's kinetic energy is 33% O3, 28% O1, 22% Te and 16% O2.", "The structure's symmetry forbids piezoelectricity."]}, "run_times": {"this_property": ["r²SCAN+rVV10 finite-difference Γ-point phonons with their ground state (11 atoms, 105 k-points): 53 s on 16 vCPUs (AMD EPYC).", "r²SCAN DFPT permittivity and Born charges with their ground state (11 atoms, 105 k-points, further k-points of its own for the field's response): 12 s on 16 vCPUs (AMD EPYC).", "Together these used 17 vCPU-minutes."]}}